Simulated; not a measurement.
{"property": "core-level binding energies and their shifts (XPS)", "surface": "amorphous InGaZnO₄ with 6.9 OH per nm²", "species": "What this step leaves on the surface.", "step": "Later ligand exchange, on amorphous InGaZnO₄ with 6.9 OH per nm²: first AlMe₂(OiPr) monomer binds at O–H and loses Me as CH₄; and in this step the grafted group loses Me as CH₄ to another O–H", "equation": "O–H* + O–AlMe(OiPr)* → (O)₂Al(OiPr)* + CH₄", "notation": "A star marks what is bound to the surface. The atoms before a grafted atom count the surface's hydrogens that its ligands have taken, and it may be bonded to more. Me is methyl and OiPr is isopropoxo.", "molecules": ["AlMe₂(OiPr), isopropoxodimethylaluminium (DMAI)", "CH₄, methane"], "structure_from": "r²SCAN+rVV10 in our DFT code relaxed it, after a search with a learned potential. In that functional the step's energy is +0.75 eV, where a negative one is downhill. That doesn't show that the step occurs, and the product may have lower forms.", "series": ["Core levels after a step on several surfaces: first AlMe₂(OiPr) monomer binds at X–H and loses Me as CH₄; and in this step the grafted group loses Me as CH₄ to another X–H, changing the surface", "Core levels after a step on amorphous InGaZnO₄ with 6.9 OH per nm²: first a precursor of Al binds at O–H and loses Me as CH₄; and in this step the grafted group loses Me as CH₄ to another O–H, changing the rest of the precursor", "Core levels after a step on amorphous InGaZnO₄ with 6.9 OH per nm²: AlMe₂(OiPr) monomer loses one Me after another, the first as it arrives from the gas, changing the number of ligands already lost"], "slab": "The slab was cut from a glass that the learned potential PET-MAD-S 1.6 quenched from the melt, and that r²SCAN+rVV10 relaxed to zero stress. Its lower part is held, and carries three split water molecules. That potential placed the water, and annealed the slab, and r²SCAN+rVV10 then chose among several forms. Here its cell has 56 O, 12 Zn, 12 In, 12 Ga, 19 H, Al and 3 C in all, on 1.16 nm², which makes 0.86 of the added species per nm². This is one patch of 1.2 nm² of one glass, whose sites differ from each other and from other patches'. The clean face is metastable, as a rearranged form of a slab of 105 atoms lies about 0.4 eV lower in r²SCAN+rVV10.", "definition": "A binding energy is the energy that takes one electron out of that atom's core shell, with the other electrons relaxed and the nuclei held, as in the main line of an X-ray photoelectron spectrum (XPS). It counts from the clean face's vacuum level, with the substrate's own lines held where they are on the clean face, as spectra are aligned in practice. A measured spectrum counts from the sample's Fermi level, and so lies several eV lower, so it's the distances between the lines here, the substrate's included, that compare with one. A shift is this line less the other, so that a positive one is a higher binding energy. Its initial-state part is the change in the depth of the shell's Kohn–Sham level without a hole, and its final-state part is the rest, which is negative where the hole is better screened. Satellites, multiplets and vibrations are left out.", "method": "Plane-wave PAW DFT in VASP 6.6.1, in r²SCAN, HSE06 and PBEsol, all on that one structure, with a cutoff of 450 eV, real-space projectors, Gaussian smearing of 0.05 eV, the Γ point, and the Coulomb kernel cut off across the vacuum. The PAW files are O, Zn, In_d, Ga_d, H, Al_GW and C. Each energy is the difference of two self-consistent total energies, with and without the hole (ΔSCF). The hole is spherical and has no spin, and the rest of the core is frozen. The runs have no spin. The electron leaves the slab. Our own classical correction turns the thin slab, with a hole in every cell, into a thick solid with one hole. It treats the hole as a charge in a layered dielectric (after Komsa and Pasquarello, Phys. Rev. Lett. 110, 095505, 2013), whose permittivity is the slab's own answer to a field in r²SCAN. With a hole the bands' fillings are held, with few or no empty bands, so VASP's warnings of too few bands and of their order are expected. The energy is minimised until a step gains under 3 meV, or for at most 16 steps (twice, if those still gain over 30), in PBEsol from the ground state's orbitals, and then in each other functional from the last one's. That aims at the state which grows out of the ground state, though where the hole pulls an empty level down, electrons can drift into it. Charges are Bader's, from critic2, and count the hole's own. They're only a rough guide to a shift, since a hole makes its atom's basin swell, and the border between two atoms of one element moves easily. So a species' gain of Bader electrons overstates what the hole draws from the slab, most of all where its atom is bonded to the surface. A bond here is a distance within about 0.4 Å of the sum of two covalent radii. For H that is 0.3 Å, so a line's fragment may be named without an H that bridges to the surface.", "scale": "The calculation gives only differences, so each functional is made to match one measured line of each element, which no shift depends on: Al 2p3/2 at 72.7 eV from the Fermi level in aluminium (as given by Preobrajenski et al., 2021), with HSE06 made to match r²SCAN on AlCl3 gas instead; O 1s at 539.9 eV in H2O gas (as given by Ozaki et al., 2016); C 1s at 290.84 eV in CH4 gas (as given by Wang and Chong, 2025); Ga 2p3/2 at 1116.4 eV from the Fermi level in gallium (as given by the X-Ray Data Booklet), with HSE06 made to match r²SCAN on GaMe3 gas instead; In 3d5/2 at 443.9 eV from the Fermi level in indium (as given by the X-Ray Data Booklet), with HSE06 made to match r²SCAN on InMe3 gas instead; Zn 2p3/2 at 1021.8 eV from the Fermi level in zinc (as given by the X-Ray Data Booklet), with HSE06 made to match r²SCAN on ZnMe2 gas instead. ", "known_errors": "Our lab check was on OH, water and small molecules on oxides, half of them on TiO₂. r²SCAN missed 14 measured shifts between two lines of one element in one sample by 0.30 eV on average, or 11% of their mean size (HSE06 by 0.31 eV and PBEsol by 0.29 eV), and by 1.1 at most, and had the right sign in 14 of the 14 of 0.2 eV or more. It missed 4 distances between lines of unlike elements by 0.34 eV on average, or 0.16% (HSE06 by 0.26 eV and PBEsol by 0.53 eV), and by 0.5 at most. That met our own marks. It had no case like this one, with such a species on this sort of substrate, so these values' errors may be larger. The scale of Al, Ga, In and Zn is set in a metallic crystal, and carries over to other materials less well. On such scales r²SCAN's binding energies of gases were off from measurements by -0.1 to +0.1 eV for Sn, -1.2 to -0.3 eV for Ti, -1.1 to -0.3 eV for Cr, +0.3 to +0.4 eV for Fe and +0.2 to +0.9 eV for Co (at most 0.3%), and no other element was tested. A distance between such a line and another element's has that error too, and shifts between like compounds should be surer. On the molecules by which we chose the PAW files, r²SCAN's shifts differed on average from those of all-electron PySCF, whose whole core relaxes, by 0.15 eV for Al (6%; 6 molecules; 0.09 eV in the final-state part alone), 0.03 eV for O (2%; 8 molecules; 0.05 eV in the final-state part alone), 0.05 eV for C (1%; 10 molecules; 0.03 eV in the final-state part alone), 0.04 eV for Ga (2%; 4 molecules; 0.29 eV in the final-state part alone), 0.04 eV for In (2%; 3 molecules; 0.08 eV in the final-state part alone) and 0.14 eV for Zn (6%; 3 molecules; 0.29 eV in the final-state part alone). In tests on a few insulators and semiconductors, a line moved by 0.03 eV on average and 0.16 at most with the holes twice as far apart, at the same coverage (21 holes, in PBEsol); by 0.03 eV on average and 0.10 at most with a thicker slab (9 holes, in PBEsol); by 0.01 eV on average and 0.08 at most with a finer k-mesh (15 holes, in PBEsol); by 0.03 eV on average and 0.13 at most with a cutoff of 600 eV and exact projectors (9 holes, in r²SCAN). Between our thin slabs of one compound, the distance of the substrate's own lines from each other varies by up to about 0.4 eV (0.7 in SrTiO₃). No shift of a surface species from a free molecule was checked against measurements, and such a one also has the error of the face's vacuum level. The lines are for this coverage, and include the field of the species in the other cells. In three PBEsol tests outside metals, a quarter of the coverage moved a line by 0.14 to 0.37 eV, or 14 to 27% of the species' change to the vacuum level. A line also depends on its structure: bonds 0.02 Å shorter moved one molecule's Hf 4f by 0.22 eV.", "doubts_on_the_structure": ["Each line's atom is described by its bonds in the structure that was used."], "not_calculated": "The lines of 5 further sorts of atom in or beside the species.", "substrate": {"about": "Its own lines are of a hole on one atom near the clean slab's middle, which is only 5 Å under its outermost atoms, moved by their initial-state shifts to the mean of that element's atoms there.", "binding_energy_eV": {"In 3d5/2": {"r²SCAN": 448.97, "HSE06": 449.05, "PBEsol": 448.82}, "Ga 2p3/2": {"r²SCAN": 1121.72, "HSE06": 1121.84, "PBEsol": 1121.49}, "Zn 2p3/2": {"r²SCAN": 1025.85, "HSE06": 1025.97, "PBEsol": 1025.75}, "O 1s": {"r²SCAN": 534.55, "HSE06": 534.54, "PBEsol": 534.64}}, "standard_deviation_of_those_atoms'_levels_in_r²SCAN_eV": {"In": 0.35, "Ga": 0.36, "Zn": 0.21, "O": 0.43}, "electronic_permittivity_in_the_slab's_middle_in_r²SCAN": 4.0, "change_of_the_vacuum_level_from_the_clean_face's_in_r²SCAN_eV": 0.1}, "lines": [{"line": "Al 2p3/2", "atom": "Al1", "which_is": "Al in C3H7AlO, bonded to O, and to 3 O of the surface", "atoms_like_it_with_itself": 1, "bond_lengths_ang": {"O": [1.81], "surface O": [1.75, 1.76, 1.79]}, "height_over_the_clean_face's_outermost_heavy_atom_ang": -0.5, "binding_energy_eV": {"r²SCAN": 78.99, "HSE06": 78.98, "PBEsol": 78.79}, "shifts": [{"from": "free AlMe2(OiPr)'s Al bonded to O and 2 C", "eV": {"r²SCAN": -0.44, "HSE06": -0.45, "PBEsol": -0.58}, "initial-state_part_in_r²SCAN_eV": 0.66, "final-state_part_in_r²SCAN_eV": -1.1}], "in_r²SCAN": {"bader_charge_without_and_with_the_hole_e": [2.47, 2.9], "species'_gain_of_bader_electrons_with_the_hole": 0.45, "correction_for_the_hole's_images_already_included_eV": 2.82}}, {"line": "O 1s", "atom": "O2", "which_is": "O in C3H7AlO, bonded to C and Al, and to Ga of the surface", "atoms_like_it_with_itself": 1, "bond_lengths_ang": {"C": [1.45], "Al": [1.81], "surface Ga": [2.0]}, "height_over_the_clean_face's_outermost_heavy_atom_ang": 0.6, "binding_energy_eV": {"r²SCAN": 536.96, "HSE06": 536.98, "PBEsol": 537.03}, "shifts": [{"from": "the substrate's own line", "eV": {"r²SCAN": 2.41, "HSE06": 2.45, "PBEsol": 2.39}, "initial-state_part_in_r²SCAN_eV": 1.2, "final-state_part_in_r²SCAN_eV": 1.21}, {"from": "free AlMe2(OiPr)'s O bonded to C and Al", "eV": {"r²SCAN": 0.16, "HSE06": 0.24, "PBEsol": 0.11}, "initial-state_part_in_r²SCAN_eV": 1.36, "final-state_part_in_r²SCAN_eV": -1.2}], "in_r²SCAN": {"bader_charge_without_and_with_the_hole_e": [-1.34, -0.79], "species'_gain_of_bader_electrons_with_the_hole": 0.23, "correction_for_the_hole's_images_already_included_eV": 3.04}}, {"line": "C 1s", "atom": "C3", "which_is": "C in C3H7AlO, bonded to H, O and 2 C", "atoms_like_it_with_itself": 1, "bond_lengths_ang": {"H": [1.1], "O": [1.45], "C": [1.51, 1.51]}, "height_over_the_clean_face's_outermost_heavy_atom_ang": 1.7, "binding_energy_eV": {"r²SCAN": 291.43, "HSE06": 291.52, "PBEsol": 291.4}, "shifts": [{"from": "free AlMe2(OiPr)'s C bonded to H, O and 2 C", "eV": {"r²SCAN": -0.47, "HSE06": -0.41, "PBEsol": -0.54}, "initial-state_part_in_r²SCAN_eV": 0.49, "final-state_part_in_r²SCAN_eV": -0.96}], "in_r²SCAN": {"bader_charge_without_and_with_the_hole_e": [0.47, -0.59], "species'_gain_of_bader_electrons_with_the_hole": 0.16, "correction_for_the_hole's_images_already_included_eV": 3.19}}, {"line": "C 1s", "atom": "C4", "which_is": "C in C3H7AlO, bonded to 3 H and C", "atoms_like_it_with_itself": 2, "bond_lengths_ang": {"H": [1.09, 1.09, 1.09], "C": [1.51]}, "height_over_the_clean_face's_outermost_heavy_atom_ang": 2.2, "binding_energy_eV": {"r²SCAN": 289.67, "HSE06": 289.71, "PBEsol": 289.63}, "shifts": [{"from": "free AlMe2(OiPr)'s C bonded to 3 H and C", "eV": {"r²SCAN": -0.62, "HSE06": -0.59, "PBEsol": -0.69}, "initial-state_part_in_r²SCAN_eV": 0.26, "final-state_part_in_r²SCAN_eV": -0.88}], "in_r²SCAN": {"bader_charge_without_and_with_the_hole_e": [-0.04, -1.12], "species'_gain_of_bader_electrons_with_the_hole": 0.11, "range_of_the_like_atoms'_initial-state_shifts_from_this_one_eV": [0.0, 0.12], "correction_for_the_hole's_images_already_included_eV": 3.26}}, {"line": "O 1s", "atom": "O5", "which_is": "surface O bonded to Zn and Ga, and to Al of the species", "atoms_like_it_with_itself": 1, "bond_lengths_ang": {"Zn": [1.88], "Ga": [1.91], "species Al": [1.76]}, "height_over_the_clean_face's_outermost_heavy_atom_ang": -1.0, "binding_energy_eV": {"r²SCAN": 535.34, "HSE06": 535.3, "PBEsol": 535.43}, "shifts": [{"from": "the substrate's own line", "eV": {"r²SCAN": 0.79, "HSE06": 0.76, "PBEsol": 0.78}, "initial-state_part_in_r²SCAN_eV": -0.13, "final-state_part_in_r²SCAN_eV": 0.92}], "in_r²SCAN": {"bader_charge_without_and_with_the_hole_e": [-1.43, -0.83], "correction_for_the_hole's_images_already_included_eV": 2.78}}, {"line": "Ga 2p3/2", "atom": "Ga6", "which_is": "surface Ga bonded to 3 O, and to O of the species", "atoms_like_it_with_itself": 1, "bond_lengths_ang": {"O": [1.77, 1.84, 1.88], "species O": [2.0]}, "height_over_the_clean_face's_outermost_heavy_atom_ang": -0.9, "binding_energy_eV": {"r²SCAN": 1122.73, "HSE06": 1122.88, "PBEsol": 1122.52}, "shifts": [{"from": "the substrate's own line", "eV": {"r²SCAN": 1.02, "HSE06": 1.04, "PBEsol": 1.02}, "initial-state_part_in_r²SCAN_eV": 0.55, "final-state_part_in_r²SCAN_eV": 0.47}], "in_r²SCAN": {"bader_charge_without_and_with_the_hole_e": [1.88, 2.27], "correction_for_the_hole's_images_already_included_eV": 2.81}}, {"line": "In 3d5/2", "atom": "In7", "which_is": "surface In bonded to 4 O", "atoms_like_it_with_itself": 1, "bond_lengths_ang": {"O": [2.02, 2.04, 2.08, 2.12]}, "height_over_the_clean_face's_outermost_heavy_atom_ang": -4.3, "binding_energy_eV": {"r²SCAN": 448.86, "HSE06": 448.97, "PBEsol": 448.76}, "shifts": [{"from": "the substrate's own line", "eV": {"r²SCAN": -0.11, "HSE06": -0.08, "PBEsol": -0.06}, "initial-state_part_in_r²SCAN_eV": -0.15, "final-state_part_in_r²SCAN_eV": 0.04}], "in_r²SCAN": {"bader_charge_without_and_with_the_hole_e": [1.86, 2.28], "correction_for_the_hole's_images_already_included_eV": 2.52}}, {"line": "O 1s", "atom": "O8", "which_is": "surface O bonded to Ga and In", "atoms_like_it_with_itself": 1, "bond_lengths_ang": {"Ga": [1.8], "In": [2.04]}, "height_over_the_clean_face's_outermost_heavy_atom_ang": -1.2, "binding_energy_eV": {"r²SCAN": 533.93, "HSE06": 533.91, "PBEsol": 534.1}, "shifts": [{"from": "the substrate's own line", "eV": {"r²SCAN": -0.61, "HSE06": -0.63, "PBEsol": -0.55}, "initial-state_part_in_r²SCAN_eV": -0.84, "final-state_part_in_r²SCAN_eV": 0.23}], "in_r²SCAN": {"bader_charge_without_and_with_the_hole_e": [-1.23, -0.75], "correction_for_the_hole's_images_already_included_eV": 2.67}}, {"line": "O 1s", "atom": "O9", "which_is": "surface O bonded to Ga and In", "atoms_like_it_with_itself": 1, "bond_lengths_ang": {"Ga": [1.83], "In": [2.02]}, "height_over_the_clean_face's_outermost_heavy_atom_ang": -2.8, "binding_energy_eV": {"r²SCAN": 534.23, "HSE06": 534.22, "PBEsol": 534.35}, "shifts": [{"from": "the substrate's own line", "eV": {"r²SCAN": -0.32, "HSE06": -0.31, "PBEsol": -0.3}, "initial-state_part_in_r²SCAN_eV": -0.37, "final-state_part_in_r²SCAN_eV": 0.05}], "in_r²SCAN": {"bader_charge_without_and_with_the_hole_e": [-1.24, -0.78], "correction_for_the_hole's_images_already_included_eV": 2.6}}], "agreement_of_the_functionals": {"shifts_whose_sign_they_agree_on": 9, "shifts_whose_sign_they_disagree_on": 0, "other_shifts_within_0.1_eV_of_zero_in_one_or_more": 1, "their_mean_span": "0.07 eV, or 11% of the shifts' mean size"}, "clean_face's_top_atoms'_binding_energies_in_r²SCAN_eV": ["O bonded to H, Ga and In, 2.7 Å deep: 535.99", "O bonded to H, Ga and In, 0.3 Å deep: 537.20", "Ga bonded to 4 O, 2.0 Å deep: 1121.90", "Ga bonded to 4 O, 2.5 Å deep: 1122.23", "In bonded to 5 O, 1.4 Å deep: 449.67", "O bonded to H and Ga, 0.0 Å deep: 536.09", "O bonded to H and Ga, 0.4 Å deep: 536.46", "O bonded to H and 2 Zn, 1.8 Å deep: 536.45", "O bonded to H, In and Zn, 0.5 Å deep: 535.83", "Ga bonded to 5 O, 1.8 Å deep: 1122.26"], "structure": {"about": "In Å, with z along the outward normal. The atoms with lines are numbered, and the rest of the species and the slab's nearest atoms follow.", "cell_ang": [[10.829, 0.0, 0.0], [0.318, 10.751, 0.0], [0.0, 0.0, 26.0]], "atoms": ["Al1 0.00 0.00 0.00", "O2 -1.22 0.74 1.11", "C3 -0.94 1.65 2.21", "C4 -2.23 2.28 2.67", "O5 0.92 1.40 -0.52", "Ga6 -2.46 1.04 -0.42", "In7 3.28 0.21 -3.87", "O8 4.24 -1.76 -0.70", "O9 2.16 -0.54 -2.37", "C -0.24 0.86 3.30", "H 0.03 1.52 4.13", "H 0.68 0.40 2.92", "H -0.89 0.07 3.67", "H -0.26 2.43 1.83", "H -2.72 2.85 1.87", "H -2.93 1.51 3.01", "H -2.04 2.97 3.49", "O 1.41 -1.02 0.21", "O -4.19 0.99 -0.04", "O -1.41 -0.40 -1.02", "Ga 5.33 -1.93 -2.13", "Ga 2.47 0.32 -0.79", "O -1.86 2.56 -1.27", "Zn 0.05 3.04 -0.86", "O 2.92 0.01 -5.86", "In 2.39 -2.62 -0.79", "O 5.14 -0.59 -3.39", "O 4.05 2.18 -4.10", "H -4.42 1.93 0.12", "H -1.17 4.50 0.87", "O -4.11 3.88 0.08", "O -0.38 4.58 0.32", "H 4.69 0.86 -0.30", "O 3.85 1.34 -0.32", "Zn 5.11 1.98 -5.67", "O 5.10 -3.51 -3.13", "O 0.32 0.36 -4.87", "Ga -3.10 3.97 -1.42", "In 0.57 -3.11 -3.55", "O 2.27 -3.78 -2.50", "O 2.22 -2.75 -4.82"]}, "run_times": ["the ground state of a slab in VASP, in PBEsol and then r²SCAN and then HSE06, with its answer to a field (115 atoms): 1,341 s on 16 vCPUs (AMD EPYC).", "a core hole of a slab in VASP, in PBEsol and then r²SCAN and then HSE06, 9 runs (115 atoms): 851 to 1,736 s each on 16 vCPUs (AMD EPYC, Intel Xeon)."]}